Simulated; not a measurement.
{"formula": "Sb2Se3", "space_group": "Pnma", "property": "point defect", "of": {"defect": "B on Sb's site", "site": ["Sb", "4c", 0.0302, 0.25, 0.1709]}, "method": {"name": "r²SCAN+rVV10 supercell at one k-point, searched from several starting structures in PBEsol, corrected for its size, and set against HSE06's band edges, with the energies of the states that are stable or nearly so from a larger supercell of 120 atoms", "program": "VASP 6.6.1, with our DFT code for the band edges and the permittivity, and pydefect 0.10.1 for the correction", "known_error": "This sort of defect wasn't checked systematically, but donors' levels deeper than 0.1 eV were 0.4 eV from measured ones on average, and anion vacancies' 0.6 eV; formation energies were 0.5 eV off for Schottky and Frenkel pairs, nearly all in halides, and a like calculation of neutral oxygen vacancies was 0.8 eV off; those tests had no larger supercell."}, "notes": ["Only the nearest neighbours are listed, so longer bonds may be left out. An element's sites are numbered in the order in which the structure lists them.", "The remaining notes are on the crystal's structure and ground state.", "Without spin–orbit coupling, a narrow gap in r²SCAN+rVV10 of a compound of Sb, Te, Hg or Tl can be too wide as well as too narrow."], "caution": "Some of these results are doubtful; see the notes after them.", "values": {"host_band_gap_eV": 1.41, "stable_charges": [0, -2], "further_charges_may_be_stable": true, "transition_levels": [{"charges": "0/-2", "above_valence_band_eV": 1.19, "below_conduction_band_eV": 0.22}], "formation_energy_with_fermi_level_at_valence_band_top_eV": {"0": 0.9, "-1": 2.48, "-2": 3.27}, "formation_energy_with_fermi_level_in_mid_gap_eV": 0.9, "growth_for_these_energies": {"favours_the_defect": "most", "chemical_potentials_from_elements_at_0_K_eV": {"B": -0.44, "Sb": -0.67}, "in_equilibrium_with": ["solid BSe from our own calculations", "solid BSe₂ from the Materials Project"]}}, "structure": {"cell": {"a": 12.011, "b": 3.989, "c": 11.603}, "sites": [["Sb", "4c", 0.0302, 0.25, 0.1709], ["Sb", "4c", 0.3552, 0.25, 0.9615], ["Se", "4c", 0.0531, 0.25, 0.6287], ["Se", "4c", 0.2104, 0.25, 0.306], ["Se", "4c", 0.3721, 0.25, 0.5542]], "relaxed_in": "r²SCAN+rVV10", "starting_structure": "a measured one from the Crystallography Open Database"}, "ground_state": {"method": "r²SCAN+rVV10", "program": "our DFT code", "energy_above_hull_meV_per_atom": 0, "magnetic_order": "none"}, "notes_on_the_results": {"notes": ["Charges from 0 to −2 were calculated, in a supercell of 60 atoms whose images lie 11.6 Å apart. There, at one mean-value k-point, away from Γ, VASP relaxed 36 defect structures with PBEsol, and then, with r²SCAN+rVV10, the best at each charge that the defect held. A relaxation stops, often at its first step in the second functional, once it is predicted to gain under 4 meV more in the first or 8 meV in the second, and that gain is counted. One that runs out of steps may have up to 50 meV left. The size correction (after Kumagai and Oba) uses a static permittivity of 13 to 111 by axis. Each of two sites of Sb had its own search through the charges. The numbers here are for the site Sb1, on which the defect costs least in r²SCAN+rVV10, to within 0.05 eV, at a charge of 0.", "Aligned by the mean electrostatic potential, HSE06's valence-band top lies 0.17 eV below r²SCAN+rVV10's, and its conduction-band bottom 0.15 eV above r²SCAN+rVV10's, whose gap is 1.08 eV with the supercell's settings. These values leave out spin–orbit coupling, which narrows the ground state's gap by 0.08 eV. Unless it is said below, a deep level stays put while those edges move, so its depth changes by that edge's shift.", "With r²SCAN+rVV10, VASP also relaxed the states that are stable or nearly so in a larger supercell, of 120 atoms whose images lie 16.7 Å apart, and corrected them likewise. That changed their energies by −0.06 eV at 0, +0.01 eV at −1 and +0.06 eV at −2. The results include those changes, while the structures, the relaxation that follows a capture and any other state's energy are the first cell's. Counting from the valence-band top, the first cell alone gave (0/−2) at 1.12 eV.", "The level (0/−2) takes more than one electron at once (negative U), and there the charge −1 lies 0.40 eV higher.", "At a charge of −2, it has 3 Se at 1.91 to 1.98 Å, where Sb had 6 Se at 2.67 to 3.23 Å (of which 3 Se are now 3.88 to 4.12 Å away), and lies 1.5 Å off the site, and one Se atom has moved 1.2 Å towards the defect's site. At a charge of 0, it has 3 Se at 1.96 Å, where Sb had 6 Se at 2.67 to 3.23 Å (of which 3 Se are now 3.93 to 4.12 Å away), and lies 1.3 Å off the site.", "At a charge of −2 the defect can capture a hole from the valence-band top, which frees 0.78 eV. Its luminescence isn't settled, since with the atoms held the charge of −1 didn't stay on the defect, so these numbers are only for information. The atoms then move, by 18.8 amu^½ Å in mass-weighted distance, and give 0.65 eV to phonons, so the emission peaks at 0.13 eV. Of that relaxation, 0.03 eV is the correction for the cell's size, mostly for the ions' polarisation beyond it. The motion and its forces are only those within the cell. By the forces that set off that motion, the phonons' mean energy is 7 meV, and so the Huang–Rhys factor is 90. That makes the band 0.16 eV wide at half its height in the cold, and 0.43 eV at 300 K. The two states' parabolas cross 0.01 eV up, which is the classical barrier to capture without light. Any error in HSE06's gap passes into these energies. This capture is at the level (−1/−2), 0.78 eV above the valence-band top and 0.62 eV below the conduction-band bottom. That isn't among the levels above, since the state at a charge of −1 misses being stable by 0.40 eV where it comes nearest. In that state, with one unpaired electron and 45% of the atoms' spin on two Sb, it has 3 Se at 1.96 Å, where Sb had 6 Se at 2.67 to 3.23 Å (of which 3 Se are now 4.06 to 4.09 Å away), and lies 1.4 Å off the site.", "No run was made at a positive charge, since the search stops where PBEsol shows no level of the defect's own for more holes, so such a state isn't ruled out. That near the conduction-band bottom, and at so high a charge, (0/−2) may not lie in the gap at all, given the error of the correction for the cell's size. Not every starting structure settled in the search for a distortion that traps a hole at a charge of −2, so a lower state at a charge of −1 may have been missed.", "The levels on the other site are only for information, and are from r²SCAN+rVV10's energies in the first supercell, counted from HSE06's valence-band top. On Sb2 it costs 0.04 eV more in mid-gap, and has no level in the gap.", "The functionals r²SCAN+rVV10, HSE06 and DD-RSH-CAM agree that this defect can turn negative (an acceptor level), and that it is stable at a charge of 0 and −2. A level counts here however deep it is, and needn't dope the crystal. Further charges may be stable in each. The one level that can be compared is (0/−2): r²SCAN+rVV10, HSE06 and DD-RSH-CAM put it 84%, 83% and 81% of the way up their gaps, and differ by 3% of the gap. These results aren't independent: each hybrid starts from r²SCAN+rVV10's structures and spins and tries no other charge, and r²SCAN+rVV10 takes HSE06's band edges.", "Across a series of dopants on Sb's site in this crystal, r²SCAN+rVV10, HSE06 and DD-RSH-CAM mostly agree on the trend of the levels that all three give as values. Among 8 dopants, 13 pairs of those levels have the same charges and lie at least 5% of the gap apart in some functional, and all three put 12 of these pairs in the same order. That leaves out any level that one of them doesn't settle, on which they may agree less. On whether a dopant can turn positive, negative, both or neither anywhere in the gap, they agree for 10 of the 10 whose stable charges all three give."]}, "run_times": {"this_property": ["Our DFT code, r²SCAN single point (20 atoms, 20 k-points): 16 s on 4 vCPUs (AMD EPYC).", "Our DFT code, r²SCAN single point (20 atoms, 84 k-points): 13 s on 16 vCPUs (AMD EPYC).", "Our DFT code, r²SCAN single point with band energies, 3 runs (20 atoms, 20 k-points): from 10 s (bands at 41 k-points) to 18 s (bands at 59 k-points) on 16 vCPUs (AMD EPYC), summing to 44 s.", "Our DFT code, r²SCAN single point with band energies (20 atoms, 32 k-points, bands at 4 k-points): 24 s on 4 vCPUs (AMD EPYC).", "Our DFT code, HSE06 single point with band energies (20 atoms, 32 k-points, bands at 4 k-points): 4.3 min on 32 vCPUs (AMD EPYC).", "Our DFT code, r²SCAN DFPT Γ-point phonons, permittivity and Born charges with their ground state (20 atoms, 40 k-points, 240-point k-mesh for the density and further k-points of its own for the field's response): 8.1 min on 16 vCPUs (AMD EPYC).", "Our DFT code, r²SCAN DFPT Γ-point phonons with their ground state (20 atoms, 162 k-points): 3.9 min on 16 vCPUs (AMD EPYC).", "pydefect, finite-size charge corrections, 19 runs: 2 to 4 s each on 4 vCPUs, summing to 58 s.", "Its runs, timed or not, include those on the perfect crystal, and any on an element, but not those behind its hull of competing phases."]}}